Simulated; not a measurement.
{"material": "amorphous SiO₂/largely crystalline HfO₂ with an oxide layer of 50% Hg and 50% Sc", "family": "dipole layers between amorphous silica and largely crystalline hafnia", "design": {"dopant": "Sc", "codopant": "Hg", "share": 50}, "added_cations_1e14_per_cm2": {"Hg": 3.63, "Sc": 3.63}, "method": "Learned potentials made this structure. NEP89 quenched the two films, and PET-MAD relaxed them, and then, with every mass set to 25 u, melted the middle of the stack at 5000 K, held it at 3200 K for 4.5 ps, cooled it to 1400 K in 9 ps and then to 100 K, and relaxed it. r²SCAN at 500 eV (PAW, Γ point, dipole correction) then relaxed it for up to 12 steps, towards 0.12 eV/Å. Atoms tagged 0 stayed where the potentials put them, and those tagged 2 moved as one body. The undoped stacks' and crystalline oxides' values were calculated beforehand in the DFT code, with the same PAW files. A threshold shift is the vacuum step of a blank, which is the same stack with a layer of HfO₂, less this stack's.", "check_against_measurements": "This method missed its check: for six elements, differences between mean shifts were 0.32 V off, where 0.25 was allowed and predicting no change gives 0.44. That supports a large change's direction, and not its size. The other quantities are unchecked. No measured shift was compared for Hg. Measured with Sc alone, in other stacks: −0.05 V for a whole film of its oxide, with fixed charge taken out (Adachi et al., ECS Transactions 11(4), 157, 2007).", "limits": "There is no silicon channel, gate metal or fixed charge, and the layer was put at the interface by hand. The potentials have no explicit long-range electrostatics. PET-MAD's energies favour large dipoles more than r²SCAN's do, so it probably exaggerates differences between layers. The slab's free faces can set its gap. The melt's height is fixed by an assumed volume for each oxide, which the added thickness mostly repeats.", "note": "This is one small glass. Its step scatters from glass to glass by 0.6 to 1.2 V, depending on the layer, so only the mean of many is a prediction. A state's shares are as the DFT code divides it among the atoms, and another division would give other shares.", "zero_of_the_shifts": "The blank only adds HfO₂ to HfO₂, which should shift nothing, yet its vacuum step lies 0.26 ± 0.05 V from that of the stack with no layer, for an unknown cause. So the zero of these shifts is unsure by about that much, and those from the blank were mostly more negative than the measured ones.", "r2SCAN": {"vacuum_step_hafnia_less_silica_eV": 1.353, "slab_gap_eV": 0.279, "highest_filled_state_shares": {"O": 0.95, "Si": 0.0, "Hf": 0.05, "Hg": 0.0, "Sc": 0.0}, "lowest_empty_state_shares": {"O": 0.42, "Si": 0.04, "Hf": 0.0, "Hg": 0.53, "Sc": 0.0}, "threshold_shift_V": -3.297, "largest_force_left_eV_per_angstrom": 0.24, "dopants": {"Hg": {"effective_coordination_number": 2.06, "oxygen_bond_angstrom": 2.05, "share_of_its_oxygens_on_Si": 0.75, "share_of_its_oxygens_on_Hf": 0.25}, "Sc": {"effective_coordination_number": 4.93, "oxygen_bond_angstrom": 2.085, "share_of_its_oxygens_on_Si": 0.35, "share_of_its_oxygens_on_Hf": 0.76}}, "Si_O_Si_bridges": 41, "oxygens_on_one_Si": 13, "O_O_bonds": 0}, "structure_from_the_learned_potentials": {"cell_angstrom": [10.5, 10.5, 29.0], "elements": "O O O O O Si Si O Si Si Si Si O O O O O O Si O O O Si O Si Si O Si Si O O O O O O Si O O O O Si O O O O Si Si Si O O O Si Si Si O O O O O O O Si O O O Si O O Si Si O O Hf Hf O Hf Hf O Hf O O O O O Hf O O O O Hf O O Hf Hf Hf Hf Hf O Hf O O Hf Hf O O O O O O O O Hf O O Hf O Hf O O O O O Hf O O Hf O O O O O Hf O O O O Hf O Hf O O O Hf O O O Hg O Sc Hg Hg O O O Hg O O Sc O O Sc Sc", "tags": "111000101010110100111100010011000101110011101011010100111101110001110000212121122211121111122121111122212111222222222221211111122122211121121222111111111111111111", "positions_angstrom": [[7.827, 1.074, 10.98], [1.731, 0.066, 10.932], [0.403, 8.084, 14.89], [3.056, 2.138, 5.288], [9.836, 2.84, 7.581], [6.588, 8.017, 8.538], [0.784, 9.288, 11.043], [6.633, 6.939, 7.334], [3.089, 8.276, 9.388], [5.746, 5.693, 6.846], [4.406, 2.094, 10.934], [9.728, 3.36, 6.027], [10.22, 8.09, 8.284], [10.005, 2.795, 14.613], [7.892, 8.933, 8.383], [4.53, 0.523, 10.597], [4.562, 0.267, 6.456], [6.863, 2.815, 7.521], [7.376, 0.182, 12.249], [0.678, 2.195, 12.189], [5.279, 2.154, 15.223], [6.466, 7.313, 9.951], [1.737, 2.535, 6.122], [1.404, 1.349, 7.198], [3.181, 6.99, 6.701], [0.235, 6.976, 9.344], [0.522, 5.616, 8.53], [4.098, 9.515, 7.322], [1.305, 7.614, 13.638], [3.859, 9.913, 12.923], [2.936, 9.624, 8.474], [5.341, 8.984, 8.211], [10.031, 4.957, 6.152], [9.87, 9.543, 10.31], [1.696, 6.51, 6.3], [1.463, 1.693, 10.904], [3.981, 8.467, 10.698], [2.886, 7.738, 13.885], [3.284, 7.019, 8.336], [5.412, 4.876, 8.207], [4.656, 9.718, 11.546], [0.473, 1.894, 9.652], [4.787, 2.386, 12.46], [1.871, 3.975, 6.89], [2.85, 2.478, 10.667], [6.883, 3.196, 5.926], [9.906, 5.985, 12.266], [0.809, 2.18, 13.835], [3.531, 8.483, 6.199], [9.644, 4.425, 12.15], [0.426, 2.668, 5.166], [3.685, 9.12, 14.361], [5.512, 3.273, 8.321], [0.095, 1.511, 8.153], [9.976, 6.635, 10.692], [6.95, 1.313, 13.431], [1.528, 7.996, 10.024], [0.79, 8.672, 12.472], [6.562, 4.777, 5.797], [6.236, 9.59, 11.855], [4.187, 1.647, 18.188], [9.34, 9.411, 8.758], [9.449, 0.382, 8.056], [4.343, 6.039, 6.121], [8.344, 2.953, 5.319], [5.796, 2.497, 13.745], [5.368, 2.901, 9.883], [8.479, 9.933, 13.157], [0.892, 5.282, 6.992], [4.426, 1.811, 6.079], [4.299, 2.592, 7.502], [5.72, 2.302, 5.231], [7.4, 1.833, 23.404], [0.53, 8.548, 19.555], [2.147, 0.69, 23.823], [0.337, 3.041, 19.703], [3.899, 1.84, 23.403], [7.345, 8.084, 18.373], [8.543, 6.573, 17.639], [2.144, 5.943, 23.831], [0.396, 3.093, 21.825], [9.147, 8.383, 23.773], [6.909, 1.425, 19.196], [1.046, 9.4, 17.845], [0.778, 10.05, 15.918], [5.652, 0.689, 23.827], [5.597, 9.588, 20.207], [2.216, 2.856, 14.204], [2.172, 7.206, 19.542], [7.316, 9.923, 19.265], [0.997, 1.326, 16.902], [0.394, 5.618, 22.017], [3.895, 7.093, 23.401], [5.501, 5.346, 18.337], [9.148, 9.751, 22.294], [6.083, 1.692, 17.062], [7.541, 3.323, 19.545], [1.994, 1.817, 19.626], [1.81, 5.644, 18.334], [9.241, 9.604, 20.048], [9.145, 5.941, 23.834], [0.396, 1.836, 23.404], [5.648, 9.754, 22.298], [3.61, 4.491, 18.229], [5.647, 5.945, 23.83], [4.965, 6.7, 19.628], [9.27, 2.35, 18.654], [2.045, 4.34, 20.186], [7.399, 0.368, 22.006], [5.646, 3.132, 23.778], [9.148, 3.128, 23.786], [2.146, 9.757, 22.295], [2.144, 8.384, 23.767], [0.396, 8.344, 21.814], [7.398, 7.09, 23.403], [0.396, 0.371, 22.008], [9.146, 4.5, 22.312], [7.406, 3.091, 21.825], [5.643, 8.386, 23.773], [0.499, 0.618, 14.156], [3.898, 8.345, 21.815], [4.228, 8.948, 17.826], [3.959, 8.328, 19.682], [5.537, 6.408, 16.733], [6.462, 3.967, 13.53], [5.884, 8.367, 16.733], [10.326, 6.897, 18.509], [7.402, 8.34, 21.817], [3.896, 5.618, 22.018], [6.623, 10.251, 17.301], [3.9, 0.371, 22.011], [5.647, 4.506, 22.309], [2.149, 3.131, 23.778], [9.26, 9.938, 15.749], [6.392, 3.517, 17.744], [8.002, 1.97, 16.169], [0.395, 7.092, 23.4], [9.253, 4.218, 20.308], [3.699, 3.045, 19.63], [9.146, 0.685, 23.824], [5.558, 3.962, 20.162], [7.399, 5.617, 22.017], [2.144, 4.504, 22.307], [3.899, 3.093, 21.822], [0.623, 4.051, 17.983], [2.235, 9.68, 20.12], [7.178, 5.4, 10.544], [7.831, 7.519, 15.908], [8.81, 0.985, 14.641], [8.338, 3.06, 11.28], [2.256, 4.499, 15.328], [9.045, 4.925, 16.459], [8.837, 6.838, 13.083], [2.732, 9.898, 15.384], [7.714, 4.645, 14.963], [5.152, 8.836, 14.936], [7.52, 5.387, 18.834], [9.808, 2.929, 16.769], [2.162, 6.097, 16.48], [0.896, 6.178, 12.983], [2.455, 0.481, 18.231], [8.859, 8.32, 14.459]]}, "structure_after_r2SCAN": {"cell_angstrom": [10.5, 10.5, 29.0], "elements": "O O O O O Si Si O Si Si Si Si O O O O O O Si O O O Si O Si Si O Si Si O O O O O O Si O O O O Si O O O O Si Si Si O O O Si Si Si O O O O O O O Si O O O Si O O Si Si O O Hf Hf O Hf Hf O Hf O O O O O Hf O O O O Hf O O Hf Hf Hf Hf Hf O Hf O O Hf Hf O O O O O O O O Hf O O Hf O Hf O O O O O Hf O O Hf O O O O O Hf O O O O Hf O Hf O O O Hf O O O Hg O Sc Hg Hg O O O Hg O O Sc O O Sc Sc", "tags": "111000101010110100111100010011000101110011101011010100111101110001110000212121122211121111122121111122212111222222222221211111122122211121121222111111111111111111", "positions_angstrom": [[7.802, 0.848, 10.866], [1.707, 0.038, 10.974], [0.296, 7.821, 14.79], [3.056, 2.138, 5.288], [9.836, 2.84, 7.581], [6.588, 8.017, 8.538], [0.752, 9.262, 11.05], [6.633, 6.939, 7.334], [3.062, 8.266, 9.373], [5.746, 5.693, 6.846], [4.397, 2.067, 10.888], [9.728, 3.36, 6.027], [10.243, 8.132, 8.186], [9.952, 2.73, 14.479], [7.892, 8.933, 8.383], [4.522, 0.486, 10.605], [4.562, 0.267, 6.456], [6.863, 2.815, 7.521], [7.317, 0.074, 12.211], [0.69, 2.241, 12.158], [5.351, 2.278, 15.101], [6.453, 7.27, 9.94], [1.737, 2.535, 6.122], [1.404, 1.349, 7.198], [3.181, 6.99, 6.701], [0.218, 7.021, 9.262], [0.522, 5.616, 8.53], [4.098, 9.515, 7.322], [1.18, 7.401, 13.529], [3.758, 9.776, 12.888], [2.936, 9.624, 8.474], [5.341, 8.984, 8.211], [10.031, 4.957, 6.152], [9.875, 9.539, 10.271], [1.696, 6.51, 6.3], [1.47, 1.668, 10.9], [3.972, 8.412, 10.663], [2.777, 7.492, 13.674], [3.284, 7.019, 8.336], [5.412, 4.876, 8.207], [4.591, 9.664, 11.541], [0.46, 1.865, 9.656], [4.737, 2.428, 12.399], [1.871, 3.975, 6.89], [2.849, 2.434, 10.575], [6.883, 3.196, 5.926], [9.728, 5.914, 11.993], [0.794, 2.068, 13.831], [3.531, 8.483, 6.199], [9.203, 4.522, 11.403], [0.426, 2.668, 5.166], [3.588, 8.847, 14.258], [5.512, 3.273, 8.321], [0.095, 1.511, 8.153], [9.858, 6.79, 10.564], [6.936, 1.335, 13.261], [1.505, 7.994, 9.984], [0.685, 8.538, 12.418], [6.562, 4.777, 5.797], [6.165, 9.488, 11.85], [4.172, 1.515, 18.101], [9.343, 9.414, 8.731], [9.449, 0.382, 8.056], [4.343, 6.039, 6.121], [8.344, 2.953, 5.319], [5.814, 2.555, 13.617], [5.405, 2.866, 9.874], [8.399, 9.824, 13.106], [0.892, 5.282, 6.992], [4.426, 1.811, 6.079], [4.299, 2.592, 7.502], [5.72, 2.302, 5.231], [7.369, 1.746, 23.302], [0.486, 8.425, 19.495], [2.116, 0.603, 23.721], [0.309, 2.96, 19.636], [3.868, 1.753, 23.302], [7.291, 7.981, 18.236], [8.498, 6.451, 17.616], [2.113, 5.857, 23.729], [0.365, 3.006, 21.723], [9.116, 8.296, 23.671], [6.916, 1.304, 19.014], [0.982, 9.302, 17.758], [0.731, 9.918, 15.867], [5.62, 0.603, 23.725], [5.554, 9.498, 20.078], [2.215, 2.68, 14.235], [2.14, 7.104, 19.448], [7.284, 9.801, 19.165], [0.912, 1.212, 16.714], [0.363, 5.532, 21.915], [3.863, 7.007, 23.299], [5.464, 5.207, 18.247], [9.116, 9.664, 22.193], [6.06, 1.586, 17.023], [7.522, 3.221, 19.48], [1.954, 1.723, 19.501], [1.799, 5.53, 18.265], [9.203, 9.485, 19.919], [9.113, 5.855, 23.732], [0.365, 1.749, 23.302], [5.617, 9.668, 22.196], [3.584, 4.353, 18.118], [5.615, 5.859, 23.729], [4.947, 6.595, 19.503], [9.272, 2.225, 18.574], [2.019, 4.246, 20.065], [7.368, 0.281, 21.904], [5.615, 3.045, 23.676], [9.117, 3.041, 23.685], [2.115, 9.67, 22.193], [2.112, 8.298, 23.665], [0.365, 8.258, 21.712], [7.366, 7.004, 23.301], [0.365, 0.285, 21.907], [9.115, 4.414, 22.21], [7.375, 3.004, 21.723], [5.612, 8.299, 23.671], [0.445, 0.499, 14.03], [3.866, 8.259, 21.713], [4.14, 8.817, 17.716], [3.931, 8.205, 19.617], [5.593, 6.24, 16.617], [6.51, 4.046, 13.302], [5.765, 8.233, 16.682], [10.288, 6.784, 18.433], [7.37, 8.253, 21.715], [3.865, 5.531, 21.916], [6.542, 10.113, 17.138], [3.869, 0.285, 21.909], [5.616, 4.419, 22.207], [2.118, 3.044, 23.677], [9.221, 9.782, 15.641], [6.405, 3.415, 17.639], [7.988, 1.841, 16.076], [0.364, 7.006, 23.299], [9.226, 4.127, 20.189], [3.665, 2.927, 19.554], [9.114, 0.598, 23.723], [5.526, 3.832, 20.034], [7.368, 5.531, 21.915], [2.113, 4.417, 22.206], [3.868, 3.006, 21.72], [0.593, 3.954, 17.872], [2.205, 9.588, 19.994], [6.838, 6.011, 11.566], [7.827, 7.335, 15.799], [8.781, 0.894, 14.589], [8.583, 2.654, 11.215], [2.277, 4.377, 15.294], [8.971, 4.783, 16.427], [8.575, 6.626, 12.886], [2.628, 9.606, 15.268], [7.603, 4.571, 14.991], [5.056, 8.521, 14.794], [7.476, 5.282, 18.791], [9.809, 2.794, 16.732], [2.2, 5.998, 16.401], [0.657, 6.014, 12.78], [2.435, 0.329, 18.21], [8.797, 8.212, 14.446]]}, "run_times": ["melt and quench of 2 cells with the learned potential PET-MAD, 64 runs (162 atoms): 2,800 to 8,957 s each on 4 vCPUs (AMD EPYC, Intel Xeon).", "r²SCAN relaxation, 122 runs (162 atoms): 133 to 1,452 s each on 16 vCPUs (AMD EPYC, Intel Xeon).", "HSE06 single point, 2 runs (162 atoms): 422 to 810 s each on 16 vCPUs (AMD EPYC, Intel Xeon)."]}